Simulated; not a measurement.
{"formula": "SrCaCr(PO4)2", "space_group": "P-1", "property": "infrared spectrum", "method": {"name": "r²SCAN+U (U = 1 eV on Cr), from the harmonic vibrations at Γ and the Born charges, with those charges from Berry phases, and with the electronic permittivity in HSE06", "program": "dft", "known_error": "In our tests of r²SCAN on 200 measured infrared and Raman lines of 41 crystals, half of the frequencies were within 1.6% and nine in ten within 7%, soft ones worst, but no intensity was compared with a measurement; none of those tests was on a magnet."}, "notes": ["In our tests HSE06's electronic permittivity was 5% below the measured one in MnO, and 7 to 25% below PBEsol+U's in four oxides.", "By symmetry, the optical modes are 39Ag, seen in Raman spectra alone; and 36Au, seen in infrared spectra alone.", "Only a few kinds of bond are examined in naming a mode's motion, so it may also stretch others.", "The lines are at their harmonic, transverse frequencies. Stability away from Γ wasn't calculated. Intensities are areas, averaged over directions and for a mole of the formula as it's written. A relative one has the largest as 100, and is null where symmetry forbids the line. Only the main shares of the kinetic energy are given.", "The remaining notes are on the crystal's structure and ground state.", "In our tests on oxides, the gap in r²SCAN with a U missed measured ones by 0.5 eV on average, and was about as often too wide as too narrow.", "r²SCAN+U can choose the wrong magnetic order, or give one to a crystal that really has none."], "caution": "Some of these results are doubtful; see the notes after them.", "values": {"infrared_active_lines": 36, "strongest_line_cm-1": 1010, "its_intensity_km_per_mol": 1169, "total_intensity_km_per_mol": 8490, "highest_polar_longitudinal_frequency_cm-1": 1181, "lines": [{"frequency_cm-1": 80, "symmetry": "Ag", "relative_intensity": null, "raman_active": true, "kinetic_energy": "Sr 46%, O 32%"}, {"frequency_cm-1": 98, "symmetry": "Ag", "relative_intensity": null, "raman_active": true, "kinetic_energy": "O 53%, P 20%", "motion": "shifts PO₄ groups"}, {"frequency_cm-1": 99, "symmetry": "Au", "relative_intensity": 1, "raman_active": false, "kinetic_energy": "Sr 49%, O 25%, Ca 19%"}, {"frequency_cm-1": 103, "symmetry": "Ag", "relative_intensity": null, "raman_active": true, "kinetic_energy": "Sr 52%, O 21%, Ca 17%"}, {"frequency_cm-1": 114, "symmetry": "Au", "relative_intensity": 8, "raman_active": false, "kinetic_energy": "O 56%, Sr 24%"}, {"frequency_cm-1": 119, "symmetry": "Ag", "relative_intensity": null, "raman_active": true, "kinetic_energy": "Sr 59%, O 26%"}, {"frequency_cm-1": 121, "symmetry": "Au", "relative_intensity": 4, "raman_active": false, "kinetic_energy": "Sr 68%"}, {"frequency_cm-1": 124, "symmetry": "Ag", "relative_intensity": null, "raman_active": true, "kinetic_energy": "O 51%, Sr 16%"}, {"frequency_cm-1": 134, "symmetry": "Ag", "relative_intensity": null, "raman_active": true, "kinetic_energy": "Sr 60%, O 21%"}, {"frequency_cm-1": 145, "symmetry": "Au", "relative_intensity": 8, "raman_active": false, "kinetic_energy": "O 39%, Cr 19%, P 17%"}, {"frequency_cm-1": 156, "symmetry": "Ag", "relative_intensity": null, "raman_active": true, "kinetic_energy": "Cr 44%, O 38%"}, {"frequency_cm-1": 158, "symmetry": "Au", "relative_intensity": 8, "raman_active": false, "kinetic_energy": "Cr 48%, O 33%"}, {"frequency_cm-1": 168, "symmetry": "Au", "relative_intensity": 14, "raman_active": false, "kinetic_energy": "Sr 50%, O 35%"}, {"frequency_cm-1": 168, "symmetry": "Ag", "relative_intensity": null, "raman_active": true, "kinetic_energy": "O 41%, Sr 20%, Cr 15%"}, {"frequency_cm-1": 170, "symmetry": "Ag", "relative_intensity": null, "raman_active": true, "kinetic_energy": "O 38%, Cr 25%, Sr 16%"}, {"frequency_cm-1": 173, "symmetry": "Au", "relative_intensity": 7, "raman_active": false, "kinetic_energy": "O 69%, Ca 22%", "motion": "turns PO₄ groups"}, {"frequency_cm-1": 185, "symmetry": "Ag", "relative_intensity": null, "raman_active": true, "kinetic_energy": "O 63%"}, {"frequency_cm-1": 189, "symmetry": "Au", "relative_intensity": 3, "raman_active": false, "kinetic_energy": "O 57%, Cr 16%"}, {"frequency_cm-1": 192, "symmetry": "Ag", "relative_intensity": null, "raman_active": true, "kinetic_energy": "O 57%, Cr 26%"}, {"frequency_cm-1": 197, "symmetry": "Au", "relative_intensity": 0, "raman_active": false, "kinetic_energy": "O 79%", "motion": "turns PO₄ groups"}, {"frequency_cm-1": 209, "symmetry": "Ag", "relative_intensity": null, "raman_active": true, "kinetic_energy": "O 54%, Cr 30%"}, {"frequency_cm-1": 215, "symmetry": "Au", "relative_intensity": 9, "raman_active": false, "kinetic_energy": "O 69%"}, {"frequency_cm-1": 218, "symmetry": "Ag", "relative_intensity": null, "raman_active": true, "kinetic_energy": "O 68%, P 19%"}, {"frequency_cm-1": 220, "symmetry": "Au", "relative_intensity": 10, "raman_active": false, "kinetic_energy": "O 63%, P 16%, Ca 15%"}, {"frequency_cm-1": 231, "symmetry": "Ag", "relative_intensity": null, "raman_active": true, "kinetic_energy": "O 77%, P 16%"}, {"frequency_cm-1": 245, "symmetry": "Ag", "relative_intensity": null, "raman_active": true, "kinetic_energy": "O 75%, Ca 15%", "motion": "turns PO₄ groups"}, {"frequency_cm-1": 247, "symmetry": "Au", "relative_intensity": 4, "raman_active": false, "kinetic_energy": "O 73%, Ca 17%", "motion": "turns PO₄ groups"}, {"frequency_cm-1": 257, "symmetry": "Au", "relative_intensity": 6, "raman_active": false, "kinetic_energy": "O 59%, Ca 28%"}, {"frequency_cm-1": 267, "symmetry": "Ag", "relative_intensity": null, "raman_active": true, "kinetic_energy": "O 49%, Ca 44%"}, {"frequency_cm-1": 267, "symmetry": "Au", "relative_intensity": 3, "raman_active": false, "kinetic_energy": "O 56%, Ca 35%"}, {"frequency_cm-1": 273, "symmetry": "Ag", "relative_intensity": null, "raman_active": true, "kinetic_energy": "Ca 60%, O 32%"}, {"frequency_cm-1": 276, "symmetry": "Au", "relative_intensity": 26, "raman_active": false, "kinetic_energy": "O 47%, Ca 37%"}, {"frequency_cm-1": 287, "symmetry": "Ag", "relative_intensity": null, "raman_active": true, "kinetic_energy": "O 53%, Ca 22%, P 17%"}, {"frequency_cm-1": 294, "symmetry": "Ag", "relative_intensity": null, "raman_active": true, "kinetic_energy": "O 69%"}, {"frequency_cm-1": 303, "symmetry": "Au", "relative_intensity": 2, "raman_active": false, "kinetic_energy": "O 75%", "motion": "turns PO₄ groups"}, {"frequency_cm-1": 318, "symmetry": "Au", "relative_intensity": 25, "raman_active": false, "kinetic_energy": "O 45%, Cr 37%"}, {"frequency_cm-1": 323, "symmetry": "Ag", "relative_intensity": null, "raman_active": true, "kinetic_energy": "O 55%, Cr 38%"}, {"frequency_cm-1": 347, "symmetry": "Ag", "relative_intensity": null, "raman_active": true, "kinetic_energy": "O 60%, Cr 33%"}, {"frequency_cm-1": 370, "symmetry": "Au", "relative_intensity": 17, "raman_active": false, "kinetic_energy": "Cr 48%, O 43%"}, {"frequency_cm-1": 406, "symmetry": "Ag", "relative_intensity": null, "raman_active": true, "kinetic_energy": "O 94%", "motion": "bends PO₄ groups"}, {"frequency_cm-1": 420, "symmetry": "Au", "relative_intensity": 1, "raman_active": false, "kinetic_energy": "O 92%", "motion": "bends PO₄ groups"}, {"frequency_cm-1": 428, "symmetry": "Au", "relative_intensity": 1, "raman_active": false, "kinetic_energy": "O 95%", "motion": "bends PO₄ groups"}, {"frequency_cm-1": 431, "symmetry": "Ag", "relative_intensity": null, "raman_active": true, "kinetic_energy": "O 86%", "motion": "bends PO₄ groups"}, {"frequency_cm-1": 459, "symmetry": "Ag", "relative_intensity": null, "raman_active": true, "kinetic_energy": "O 94%", "motion": "bends PO₄ groups"}, {"frequency_cm-1": 464, "symmetry": "Au", "relative_intensity": 6, "raman_active": false, "kinetic_energy": "O 88%", "motion": "bends PO₄ groups"}, {"frequency_cm-1": 491, "symmetry": "Ag", "relative_intensity": null, "raman_active": true, "kinetic_energy": "O 90%", "motion": "bends PO₄ groups"}, {"frequency_cm-1": 495, "symmetry": "Au", "relative_intensity": 2, "raman_active": false, "kinetic_energy": "O 89%", "motion": "bends PO₄ groups"}, {"frequency_cm-1": 546, "symmetry": "Ag", "relative_intensity": null, "raman_active": true, "kinetic_energy": "O 76%, P 22%", "motion": "bends PO₄ groups"}, {"frequency_cm-1": 547, "symmetry": "Au", "relative_intensity": 11, "raman_active": false, "kinetic_energy": "O 77%, P 22%", "motion": "bends PO₄ groups"}, {"frequency_cm-1": 552, "symmetry": "Au", "relative_intensity": 11, "raman_active": false, "kinetic_energy": "O 75%, P 23%", "motion": "bends PO₄ groups"}, {"frequency_cm-1": 554, "symmetry": "Au", "relative_intensity": 23, "raman_active": false, "kinetic_energy": "O 76%, P 23%", "motion": "bends PO₄ groups"}, {"frequency_cm-1": 559, "symmetry": "Ag", "relative_intensity": null, "raman_active": true, "kinetic_energy": "O 77%, P 20%", "motion": "bends PO₄ groups"}, {"frequency_cm-1": 561, "symmetry": "Au", "relative_intensity": 6, "raman_active": false, "kinetic_energy": "O 72%, P 25%", "motion": "bends PO₄ groups"}, {"frequency_cm-1": 566, "symmetry": "Ag", "relative_intensity": null, "raman_active": true, "kinetic_energy": "O 73%, P 25%", "motion": "bends PO₄ groups"}, {"frequency_cm-1": 578, "symmetry": "Ag", "relative_intensity": null, "raman_active": true, "kinetic_energy": "O 81%, P 18%", "motion": "bends PO₄ groups"}, {"frequency_cm-1": 620, "symmetry": "Ag", "relative_intensity": null, "raman_active": true, "kinetic_energy": "O 74%, P 24%", "motion": "bends PO₄ groups"}, {"frequency_cm-1": 622, "symmetry": "Au", "relative_intensity": 17, "raman_active": false, "kinetic_energy": "O 78%, P 19%", "motion": "bends PO₄ groups"}, {"frequency_cm-1": 632, "symmetry": "Au", "relative_intensity": 15, "raman_active": false, "kinetic_energy": "O 71%, P 25%", "motion": "bends PO₄ groups"}, {"frequency_cm-1": 637, "symmetry": "Ag", "relative_intensity": null, "raman_active": true, "kinetic_energy": "O 74%, P 21%", "motion": "bends PO₄ groups"}, {"frequency_cm-1": 903, "symmetry": "Ag", "relative_intensity": null, "raman_active": true, "kinetic_energy": "O 73%, P 27%", "motion": "stretches P–O"}, {"frequency_cm-1": 910, "symmetry": "Au", "relative_intensity": 41, "raman_active": false, "kinetic_energy": "O 76%, P 24%", "motion": "stretches P–O"}, {"frequency_cm-1": 955, "symmetry": "Ag", "relative_intensity": null, "raman_active": true, "kinetic_energy": "O 93%", "motion": "stretches P–O"}, {"frequency_cm-1": 956, "symmetry": "Au", "relative_intensity": 22, "raman_active": false, "kinetic_energy": "O 91%", "motion": "stretches P–O"}, {"frequency_cm-1": 962, "symmetry": "Au", "relative_intensity": 20, "raman_active": false, "kinetic_energy": "O 78%, P 22%", "motion": "stretches P–O"}, {"frequency_cm-1": 964, "symmetry": "Ag", "relative_intensity": null, "raman_active": true, "kinetic_energy": "O 82%, P 18%", "motion": "stretches P–O"}, {"frequency_cm-1": 969, "symmetry": "Au", "relative_intensity": 91, "raman_active": false, "kinetic_energy": "O 68%, P 32%", "motion": "stretches P–O antisymmetrically"}, {"frequency_cm-1": 991, "symmetry": "Ag", "relative_intensity": null, "raman_active": true, "kinetic_energy": "O 70%, P 30%", "motion": "stretches P–O antisymmetrically"}, {"frequency_cm-1": 1010, "symmetry": "Au", "relative_intensity": 100, "raman_active": false, "kinetic_energy": "O 61%, P 39%", "motion": "stretches P–O antisymmetrically"}, {"frequency_cm-1": 1018, "symmetry": "Ag", "relative_intensity": null, "raman_active": true, "kinetic_energy": "O 60%, P 40%", "motion": "stretches P–O antisymmetrically"}, {"frequency_cm-1": 1043, "symmetry": "Au", "relative_intensity": 74, "raman_active": false, "kinetic_energy": "O 55%, P 45%", "motion": "stretches P–O antisymmetrically"}, {"frequency_cm-1": 1058, "symmetry": "Ag", "relative_intensity": null, "raman_active": true, "kinetic_energy": "O 56%, P 44%", "motion": "stretches P–O antisymmetrically"}, {"frequency_cm-1": 1066, "symmetry": "Au", "relative_intensity": 52, "raman_active": false, "kinetic_energy": "O 59%, P 41%", "motion": "stretches P–O antisymmetrically"}, {"frequency_cm-1": 1071, "symmetry": "Ag", "relative_intensity": null, "raman_active": true, "kinetic_energy": "O 58%, P 42%", "motion": "stretches P–O antisymmetrically"}, {"frequency_cm-1": 1116, "symmetry": "Au", "relative_intensity": 77, "raman_active": false, "kinetic_energy": "O 59%, P 41%", "motion": "stretches P–O antisymmetrically"}, {"frequency_cm-1": 1161, "symmetry": "Ag", "relative_intensity": null, "raman_active": true, "kinetic_energy": "O 57%, P 43%", "motion": "stretches P–O antisymmetrically"}]}, "structure": {"cell": {"a": 5.87, "b": 6.677, "c": 9.322, "alpha": 107.83, "beta": 105.42, "gamma": 95.33}, "sites": [["Sr", "2i", 0.1939, 0.1989, 0.4257], ["Ca", "2i", 0.4665, 0.5813, 0.8282], ["Cr", "2i", 0.1373, 0.8469, 0.037], ["P", "2i", 0.131, 0.5914, 0.2738], ["P", "2i", 0.3622, 0.0273, 0.7886], ["O", "2i", 0.1086, 0.4063, 0.117], ["O", "2i", 0.0704, 0.4552, 0.658], ["O", "2i", 0.1859, 0.9081, 0.8465], ["O", "2i", 0.1184, 0.8, 0.2374], ["O", "2i", 0.2413, 1.0032, 0.6181], ["O", "2i", 0.381, 0.5931, 0.3827], ["O", "2i", 0.4152, 0.0883, 0.1961], ["O", "2i", 0.4594, 0.2632, 0.8994]], "relaxed_in": "r²SCAN+U (U = 1 eV on Cr)", "starting_structure": "a calculated one from the Materials Project"}, "ground_state": {"method": "r²SCAN+U", "program": "dft", "energy_above_hull_meV_per_atom": 34, "magnetic_order": "antiferromagnetic"}, "notes_on_the_results": {"notes": ["The second strongest line, at 969 cm⁻¹, is 91% as strong as the strongest, so a small error could make them change places.", "The Born charges, as means over directions and each element's atoms, are 2.64 for Sr, 2.43 for Ca, 2.14 for Cr, 3.51 for P and −1.78 for O. A line's dipole needn't follow from the mean Born charges, since their principal values run from 1.46 to 2.51 for Cr and from −2.89 to −1.08 for O."]}, "run_times": {"this_property": ["r²SCAN+U finite-difference Γ-point phonons with their ground state (26 atoms, 36 k-points, spin-polarised): 22 min on 16 vCPUs (AMD EPYC).", "r²SCAN+U single point with Berry-phase polarisation, 79 runs (26 atoms, 48 k-points, spin-polarised): 15 to 74 s each on 16 vCPUs, summing to 34 min.", "HSE06 single point (26 atoms, 12 k-points, spin-polarised): 3.5 min on 16 vCPUs (Intel Xeon).", "HSE06 DFPT permittivity and Born charges with their ground state (26 atoms, 12 k-points, further k-points of its own for the field's response, spin-polarised): 4.6 min on 32 vCPUs (AMD EPYC).", "Together these used 18 vCPU-hours."]}}